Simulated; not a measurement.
{"formula": "LiSr4Si4N8F", "space_group": "P4nc", "property": "surface energy and band edges", "of": {"face": "(1 0 0)", "terminations": ["Si, with 2 N at 0.51 Å beneath it as cut", "SrN, with LiF at 0.56 Å beneath it as cut"]}, "method": {"name": "r²SCAN on a slab", "program": "dft"}, "notes": ["The cut breaks 11.7 Sr–N (2.59 to 3.01 Å), 3.9 Si–N (1.73 to 1.75 Å), 2.0 Li–N (2.09 Å) and 2.0 Sr–F (2.55 Å) bonds per nm², for the two new faces together.", "The slab's two sides differ, so its energy and stress are their means, and any pair of numbers is in the order of the terminations.", "The slab is bare and stoichiometric. A learned potential (PET-OMat) chose its cut.", "The remaining notes are on the crystal's structure and ground state.", "The gap in r²SCAN is typically 20 to 30% too narrow, by our tests."], "caution": "Some of these results are doubtful; see the notes after them.", "structure": {"cell": {"a": 9.319, "c": 5.5}, "sites": [["Li", "2a", 0, 0, -0.0009], ["Sr", "8c", 0.0561, 0.2667, 0.4102], ["Si", "8c", 0.1196, 0.7702, 0.9077], ["N", "8c", 0.0644, 0.2085, 0.9142], ["N", "8c", 0.1729, 0.675, 0.6568], ["F", "2a", 0, 0, 0.371]], "relaxed_in": "r²SCAN", "starting_structure": "a calculated one from the Materials Cloud three-dimensional crystals database, as copied in the data set Massive Atomic Diversity", "slab": {"atoms": 108, "thickness_A": 28.0, "surface_cell": {"a": 5.5, "b": 9.32, "gamma": 90.0}}}, "values": {"mean_surface_energy_J_per_m2": null, "ionisation_energy_eV": null, "electron_affinity_eV": null}, "ground_state": {"method": "r²SCAN", "program": "dft", "energy_above_hull_meV_per_atom": 0, "magnetic_order": "none"}, "notes_on_the_results": {"notes": ["As cut, the slab has an electric field inside, from a polar cut or from charge that passes between its sides, and it wasn't relaxed. Another termination of this face needn't have one. Such a field tilts a slab's levels, and makes its energy depend on its thickness. So its figures are unreliable, and none is given as a value."], "on_the_method": {"known_error": "None applies, since it gives no value."}}, "run_times": {"this_property": ["The learned potential PET-OMat, first guess at the structure, which DFT may not use (36 atoms): 11 s on 4 vCPUs (AMD EPYC).", "The learned potential PET-OMat, screening and relaxations of candidate slabs, 4 runs: from 1.8 min (at most 128 atoms, 1 face) to 12 min (at most 200 atoms, 6 faces) on 16 vCPUs, summing to 24 min.", "r²SCAN single point, 20 runs: from 21 s (72 atoms, 8 k-points, cell with vacuum) to 10 min (180 atoms, 30 k-points, cell with vacuum) on 16 vCPUs (AMD EPYC), summing to 46 min.", "r²SCAN single point, 5 runs: from 22 s (72 atoms, 3 k-points, cell with vacuum) to 45 s (36 atoms, 36 k-points) on 4 vCPUs, summing to 2.4 min.", "r²SCAN relaxation in a fixed cell, 8 runs (cell with vacuum): from 30 s (72 atoms, 6 k-points, 7 steps) to 2.8 min (180 atoms, 4 k-points, 8 steps) on 16 vCPUs (AMD EPYC), summing to 9.2 min.", "r²SCAN single point with band energies, 4 runs (cell with vacuum): from 1.7 min (108 atoms, 8 k-points, bands at 18 k-points) to 7.3 min (180 atoms, 6 k-points, bands at 14 k-points) on 16 vCPUs (AMD EPYC), summing to 13 min.", "r²SCAN single point with band energies, 2 runs (36 atoms, bands at 1 k-point): 19 s (16 k-points) and 28 s (36 k-points) on 4 vCPUs (Intel Xeon).", "HSE06 single point, 5 runs: from 40 s (36 atoms, 36 k-points) to 3.0 min (108 atoms, 4 k-points, cell with vacuum) on 16 vCPUs (AMD EPYC), summing to 7.6 min.", "Together these used 27 vCPU-hours.", "These runs were for 7 cuts of its faces together."]}}